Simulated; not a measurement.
{"formula": "CuFe2H2As2O10", "space_group": "P-1", "property": "effective masses", "method": {"name": "r²SCAN+U without spin–orbit coupling or phonons, as the bare bands' conductivity masses, averaged over each edge's carriers at 300 K", "program": "The DFT code and BoltzTraP2 26.3.1"}, "notes": ["A carrier's mass is the harmonic mean over directions.", "The distance to the next band is the least at one k-point, among the states within 0.1 eV of the edge.", "The moments are held in their order, which a real crystal may have lost at 300 K. Another order, even of nearly the same energy, can halve or double a heavy mass.", "Values are capped at 50 mₑ. A heavier mass is only rough, and the interpolation's noise can make it far too light.", "These masses can depend strongly on the U, and with the same U two codes differed by a quarter in one of our tests. Real carriers in such a crystal may hop as small polarons, which are left out.", "The remaining notes are on the crystal's structure and ground state.", "A crystal with this formula and space group has been made, but this one began from another, predicted structure, and needn't have the same arrangement of atoms.", "r²SCAN binds monovalent Cu in oxides too weakly against divalent Cu and the metal, by about 0.1 eV for each Cu atom in our test against measurement. So it makes Cu₂O unstable against CuO and Cu, though the real one is stable.", "r²SCAN+U can choose the wrong magnetic order, or give one to a crystal that really has none."], "caution": "Some of these results are doubtful; see the notes after them.", "structure": {"cell": {"a": 5.109, "b": 5.318, "c": 7.721, "alpha": 104.18, "beta": 105.67, "gamma": 101.29}, "sites": [["Cu", "1a", 0, 0, 0], ["Fe", "2i", 0.1853, 0.5988, 0.1929], ["H", "2i", 0.2408, 0.3517, 0.6312], ["As", "2i", 0.291, 0.7932, 0.6743], ["O", "2i", 0.0279, 0.7554, 0.7675], ["O", "2i", 0.1374, 0.3281, 0.9573], ["O", "2i", 0.1549, 0.7835, 0.4488], ["O", "2i", 0.4136, 0.5029, 0.6724], ["O", "2i", 0.4349, 0.9421, 0.1928]], "relaxed_in": "r²SCAN+U (U = 2.5 eV on Fe)", "starting_structure": "a calculated one from the Alexandria database"}, "values": {"electron_mass_mₑ": 11, "electron_masses_by_direction_mₑ": {"at 4° from [011]": 6.3, "at 23° from [01−1]": 11, "at 5° from the normal to the bc plane": 39}, "electron_density_of_states_mass_mₑ": 7.6, "effective_density_of_conduction_states_at_300_K_per_cm3": 5.3e+20, "distance_to_the_next_conduction_band_of_its_spin_eV": 0.06, "hole_mass_mₑ": 9.7, "hole_masses_by_direction_mₑ": {"at 11° from b": 4.8, "at 9° from [10−1]": 12, "at 21° from the normal to the bc plane": "over 50"}, "hole_density_of_states_mass_mₑ": 8.4, "effective_density_of_valence_states_at_300_K_per_cm3": 6.1e+20, "distance_to_the_next_valence_band_of_its_spin_eV": 0.08}, "ground_state": {"method": "r²SCAN+U", "program": "dft", "energy_above_hull_meV_per_atom": 84, "magnetic_order": "antiferromagnetic"}, "notes_on_the_results": {"notes": ["Holes: 4.75 mₑ at 11° from b, 11.6 at 9° from [10−1] and 88 at 21° from the normal to the bc plane, with a harmonic mean of 9.75. Their density-of-states mass, with all bands and valleys, is 8.35 mₑ. At the edge's own wavevector, the next band of its spin lies 0.21 eV lower. Among the states within 0.1 eV of the edge, that vertical distance falls to about 0.08 eV.", "HSE06 puts a band edge in another valley, so the masses may differ from these.", "The gap of these bands, 1.76 eV, is well under HSE06's, 3.34, but HSE06 can overstate the gaps of such compounds, so either may be the nearer.", "The magnetic cell is twice as large as the crystal's primitive cell. That folds the bands, so the next band can be the same one, brought from another wavevector.", "The remaining notes are on the crystal's structure and ground state.", "The crystal lies 84 meV per atom above another structure of this formula, one from our own calculations in space group P-1 too but with its atoms arranged differently.", "The crystal has moments on Cu, which has no U, and in our tests on such compounds the gap in r²SCAN+U was typically a third of HSE06's."], "on_the_method": {"known_error": "We have no test on magnets or on bands as narrow as its electrons' and holes', whose masses depend strongly on the functional and the U, and whose real carriers often hop as small polarons."}}, "run_times": {"this_property": ["r²SCAN+U single point with band energies, 5 runs (34 atoms, 120 k-points, spin-polarised): from 72 s (bands at 71 k-points) to 4.3 min (bands at 320 k-points) on 16 vCPUs (Intel Xeon), summing to 12 min.", "BoltzTraP2, band interpolation and Boltzmann transport (34 atoms, 18 bands, 342 irreducible k-points): 8 s on 4 vCPUs (Intel Xeon).", "Together these used 3.1 vCPU-hours."]}}